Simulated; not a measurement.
{"formula": "BaLa2NbN4", "space_group": "Cmcm", "property": "orbital make-up of the electronic states", "method": {"name": "r²SCAN, with Löwdin's projections of the states", "program": "our DFT code", "known_error": "In our tests on 61 crystals, our DFT code and VASP agreed within 0.05 eV on a centre and 1 point on a share nine times in ten, but another choice of orbitals often changes a share by 10 to 60% of itself, and typically moves a centre by 0.1 eV, or by 0.3 for an early metal's d and 0.7 for a metal's p."}, "notes": ["Our DFT code projects the states on free atoms' orbitals, made orthogonal by Löwdin's method, and our own script averages over energy, so counts and shares are approximate.", "A shell's centre is the mean energy of the middle 80% of its filled states, over all its element's atoms, and its marks are the means around their 10% and 90% points. Its count includes its share of the bonds, so a formally empty shell has one too.", "What a shell has below the lowest energy that is counted, as in the 2s bands of N, O and F, is left out, so its count can be short.", "Energies are from the Fermi level, and states are counted down to −12 eV, or −17 for Ba 5p. A shell may have gaps between its marks, so its centre is a mean and needn't be a level. Weight in a distant band can pull a mark far out, and the centre too.", "Densities of states are of both spins, and are converged to about 5%, except beside narrow peaks and in dips. Those at the Fermi level are averaged over about 0.1 eV, so beside a steep edge they take in its tail.", "The rest of the states lies in shells that aren't named, such as most elements' outer s, or in no orbital, as between the atoms. Most metals' empty p shells aren't projected on, so their neighbours' counts and shares take in part of that weight.", "The empty d shell of Ba is projected on for the shares, and not for the counts.", "The d shells of Ba and La are wide enough to take in part of the neighbours' states, so their weight in the filled states and at the Fermi level can be too high.", "The f shell of La is empty in the free atom, so its count is mixed in from other states, and its weight in the filled states and at the Fermi level depends much on the projection.", "These states are calculated without spin–orbit coupling, which would split Ba 5p."], "values": {"filled_shells": {"Ba 5p": {"electrons_per_atom": 5.9, "centre_eV": -14.52, "lower_mark_eV": -15.5, "upper_mark_eV": -14.0}, "La 5d": {"electrons_per_atom": 1.6, "centre_eV": -3.2, "lower_mark_eV": -5.0, "upper_mark_eV": -0.4}, "La 4f": {"electrons_per_atom": 0.2, "centre_eV": -3.0, "lower_mark_eV": -4.6, "upper_mark_eV": -1.2}, "Nb 4d": {"electrons_per_atom": 3.1, "centre_eV": -4.91, "lower_mark_eV": -5.6, "upper_mark_eV": -2.9}, "N 2p": {"electrons_per_atom": 4.1, "centre_eV": -3.81, "lower_mark_eV": -5.3, "upper_mark_eV": -2.5}}, "states_at_the_fermi_level_per_eV_per_atom": 0.37, "mean_states_per_eV_per_atom_in_ranges_from_the_fermi_level": {"−1.5 to 0 eV": 0.084, "−0.3 to 0 eV": 0.28, "0 to 0.3 eV": 0.44, "0 to 1.5 eV": 0.62}, "shares_at_the_fermi_level_percent": {"La 5d": 42, "Ba 5d": 23, "Nb 4d": 17, "N 2p": 8, "La 4f": 5, "the rest": 4}, "states_at_the_fermi_level_per_eV_per_atom_of_its_element": {"Ba 5d": 0.68, "La 5d": 0.63, "La 4f": 0.069, "Nb 4d": 0.51, "N 2p": 0.063}}, "structure": {"cell": {"a": 3.621, "b": 12.99, "c": 12.758}, "sites": [["Ba", "4c", 0, 0.0906, 0.25], ["La", "8f", 0, 0.371, 0.0346], ["Nb", "4c", 0, 0.8254, 0.25], ["N", "4a", 0, 0, 0], ["N", "4c", 0, 0.4035, 0.25], ["N", "8f", 0, 0.2593, 0.6286]], "relaxed_in": "r²SCAN", "starting_structure": "a calculated one from the Alexandria database"}, "ground_state": {"method": "r²SCAN", "program": "our DFT code", "energy_above_hull_meV_per_atom": 90, "magnetic_order": "none"}, "notes_on_the_results": {"notes": ["Within 1.5 eV of the Fermi level the density of states, per eV and atom and averaged over about 0.1 eV, is highest (0.77) at +0.50 eV. Unaveraged, it is under 0.002, as in a gap or a very light band, from about −2.03 to −0.73 eV."]}, "run_times": {"this_property": ["Our DFT code, r²SCAN single point with density of states, 2 runs (16 atoms, 300 k-points, 2,166-point k-mesh for the density of states): 53 to 55 s each on 16 vCPUs (AMD EPYC).", "Of these, the runs added for the analysis of the shells (methods run: r²SCAN) used 14 vCPU-minutes.", "Of these, the runs added for the analysis of the Fermi level (methods run: r²SCAN) used 15 vCPU-minutes.", "A calculation may also rest on runs that weren't added for it."]}}